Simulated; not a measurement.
{"formula": "CaCo2Ga3", "space_group": "Cmcm", "property": "altermagnetism and spin splitting", "method": {"name": "r²SCAN", "program": "dft", "known_error": "Its classing of a given order agreed with a second analysis for all 137 antiferromagnets in our tests, so it is as sure as the calculated order and structure."}, "notes": ["The remaining notes are on the crystal's structure and ground state.", "r²SCAN puts the magnetic metals Cr, Fe and Co too low in energy beside many of their compounds, so one that has been made can seem unstable, most of all where that element is among its competing phases.", "r²SCAN can give a metal moments that are too large, or that the real one lacks, and can choose the wrong order."], "structure": {"cell": {"a": 9.813, "b": 8.093, "c": 4.949}, "sites": [["Ca", "4c", 0, 0.1635, 0.25], ["Co", "8e", 0.2862, 0, 0], ["Ga", "4c", 0, 0.5574, 0.25], ["Ga", "8g", 0.1922, 0.7724, 0.25]], "relaxed_in": "r²SCAN", "starting_structure": "a calculated one from the Materials Project"}, "values": {"is_altermagnet": false, "largest_spin_moment_within_a_sphere_μB": 1.46}, "ground_state": {"method": "r²SCAN", "program": "dft", "energy_above_hull_meV_per_atom": 25, "magnetic_order": "antiferromagnetic"}, "notes_on_the_results": {"notes": ["In the calculated order, spins are parallel out to 2.47 Å, and opposed in all of the Co–Co pairs at 4.11 Å and in none at 4.20 Å. The real crystal's pattern can be another.", "It isn't an altermagnet, since a translation takes one spin's atoms to the other's, which makes the two spins' bands the same at every k-point. None of the orders that were searched is one."]}}